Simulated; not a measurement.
{"material": "Pd₃B on InGaAs₂(110)", "family": "metallic compounds on III–V and II–VI semiconductors", "design": {"semiconductor": "InGaAs2", "face": "(110)", "contact": "Pd3B"}, "name": "Pd₃B on InGaAs₂(110)", "semiconductor": "InGaAs2", "semiconductor_face": "(110)", "contact": "Pd3B", "contact_structure": "relaxed from COD 1511295", "contact_space_group": "Pnma", "spin": "none, so any magnetic order is left out", "terminating_element": null, "segregated_element": null, "method": "Periodic cells of alternating semiconductor and contact, each with two interfaces and its own orientation of the contact, which takes the strain. The learned potential PET-MAD chose each cell's endings and arrangement. Our DFT code then relaxed all but the semiconductor's middle in r²SCAN (PAW, 480 eV). A barrier joins r²SCAN's Fermi level to the bulk's HSE06 band edges through the electrostatic potential in that middle, with spin–orbit coupling in the valence edge. It and the interface energy are means of the cell's two interfaces. The interface energy is against the bulk semiconductor and the strained contact, whose strain energy is the learned potential's, at the chemical potentials given, which are in the middle of any range that is left free, and against the pure element for any added atoms. That with no reservoir has each cell at the potentials that favour it least, of those that the two crystals allow with the difference between the two mixed elements held as given. A relaxation has settled once its forces are under 0.12 eV/Å and the next step promises under 0.03 eV, or once they are under 0.35 eV/Å and two steps have gained under 0.03 eV.", "check_against_measurements": {"summary": "This method failed its comparison with measurements on such contacts. Against 47 published barriers of cleanly laid contacts on III–V crystals, nearly all pure metals and two on an antimony-covered face, it was 0.30 eV off (root mean square), and 0.19 eV too low on average. The difference between two contacts on one crystal was 0.22 eV off, which is worse than the 0.17 eV of predicting none, though the difference between two semiconductors under one metal did beat that. These compounds, the ordered alloys and interface energies are unchecked. So these values are this method's, and aren't known to be a real contact's.", "properties": {}}, "notes": ["arsenic's chemical potential is against its layers as r²SCAN relaxed them, which lie much further apart than in grey arsenic", "every interface is clean and at 0 K; the search lets the outer 3 to 4 Å of each crystal mix, which for a reactive metal can take up most or all of the contact, as that may be only 11 Å thick", "the search is short and can miss the lowest arrangement, and the barriers have no image lowering or band bending", "the k-mesh is shifted to leave out the zone's centre, so states at a band's very edge aren't sampled; a negative barrier means that the Fermi level lies in the band, and its size is rough", "VASP supplied the band edges' small steps from the k-mesh to the true extrema, and the spin–orbit shift", "the two mixed elements' chemical potentials differ as the energies of formation of InAs and GaAs do, or as nearly as the contact allows", "InGaAs₂ is an ordered crystal, which stands for the alloy with equal parts"], "caution": "Some of these results are doubtful; see the notes after them.", "electron_barrier_eV": 0.03, "hole_barrier_eV": 0.49, "hse06_band_gap_eV": 0.52, "interface_energy_J_per_m2": 0.4, "interface_energy_with_no_reservoir_J_per_m2": 0.69, "values_are": "means over the cells", "cells_without_a_result": 0, "barrier_standard_error_eV": 0.14, "barrier_standard_error_is": "from the 0.14 eV by which such a contact's cells usually scatter", "chemical_potentials_against_the_elements_eV": {"In": -0.36, "Ga": -0.49, "As": -0.36, "Pd": -0.18, "B": -0.55}, "cells": [{"contact_face": "(100)", "contact_strains_percent": [5.0, -5.3], "area_angstrom2": 73.8, "formula": "As35B20Ga18In20Pd69", "electron_barrier_eV": 0.03, "hole_barrier_eV": 0.49, "interface_energy_J_per_m2": 0.4, "rough_electron_barriers_at_the_semiconductors_upper_and_lower_faces_from_the_field_in_its_middle_eV": [-0.04, 0.1], "k_mesh": [4, 4, 1], "largest_force_eV_per_angstrom": 0.05, "relaxation_settled": true, "thickest_mixed_layer_angstrom": 2.3, "contact_atoms": 89, "contact_atoms_over_3.6_angstrom_from_the_semiconductors": 55, "structure_from_the_learned_potential": {"lattice_angstrom": [[4.154, 5.92, 0.0], [-8.308, 5.92, 0.0], [-0.473, 4.392, 40.451]], "species": ["Pd", "Pd", "Pd", "Pd", "B", "B", "Pd", "Pd", "Pd", "Pd", "B", "B", "Pd", "Pd", "Pd", "Pd", "Ga", "Pd", "Pd", "As", "Pd", "Ga", "Pd", "As", "Ga", "Pd", "As", "As", "As", "In", "As", "In", "In", "Ga", "Ga", "Ga", "As", "As", "As", "As", "In", "As", "In", "As", "In", "Ga", "As", "Ga", "As", "Ga", "As", "As", "In", "As", "In", "As", "In", "Ga", "As", "Ga", "As", "Ga", "As", "As", "In", "As", "In", "As", "In", "Ga", "As", "Ga", "As", "Ga", "As", "As", "As", "As", "In", "In", "In", "Ga", "Ga", "Ga", "As", "As", "As", "As", "In", "Pd", "In", "In", "Pd", "As", "Pd", "In", "Pd", "Pd", "In", "Pd", "Pd", "Pd", "B", "Pd", "B", "Pd", "Pd", "Pd", "B", "B", "Pd", "Pd", "Pd", "Pd", "Pd", "Pd", "Pd", "Pd", "B", "B", "Pd", "Pd", "Pd", "Pd", "B", "B", "Pd", "Pd", "Pd", "Pd", "Pd", "Pd", "Pd", "Pd", "B", "B", "Pd", "Pd", "Pd", "Pd", "B", "B", "Pd", "Pd", "Pd", "Pd", "Pd", "Pd", "Pd", "Pd", "B", "B", "Pd", "Pd", "Pd", "Pd", "B", "B", "Pd", "Pd", "Pd", "Pd"], "cartesian_positions_angstrom": [[-4.763, 7.79, -15.54], [0.788, 6.945, -15.484], [-0.645, 4.74, -15.521], [-3.341, 10.023, -15.483], [-7.123, 6.354, -15.179], [-3.006, 3.62, -15.039], [2.056, 4.375, -14.836], [-2.133, 7.52, -14.706], [-5.333, 5.362, -14.328], [-1.388, 2.404, -14.213], [-0.584, 6.292, -14.02], [-4.576, 9.23, -13.901], [-6.722, 7.764, -13.601], [-4.427, 11.749, -13.534], [-2.425, 4.996, -13.45], [0.074, 8.55, -13.281], [0.224, 3.988, -13.188], [-2.672, 9.646, -12.762], [-4.044, 7.254, -12.764], [2.115, 7.102, -12.212], [-5.636, 9.769, -12.069], [-4.517, 4.819, -11.937], [-0.12, 6.047, -11.88], [-1.967, 7.646, -11.583], [-3.581, 11.446, -11.244], [-0.062, 2.276, -11.293], [-5.933, 7.282, -11.222], [-0.036, 4.849, -9.545], [-4.106, 4.471, -9.449], [-1.946, 2.972, -9.475], [-4.107, 10.424, -9.118], [1.93, 3.157, -9.212], [-2.012, 8.827, -9.174], [-4.166, 5.867, -7.326], [0.032, 5.904, -7.279], [-4.161, 11.922, -7.178], [2.084, 7.334, -7.334], [-6.222, 7.299, -7.288], [-2.08, 7.184, -7.2], [-4.154, 4.557, -5.193], [-2.077, 8.88, -5.193], [-4.154, 10.478, -5.193], [-6.231, 8.88, -5.193], [0.0, 4.557, -5.193], [-2.077, 2.96, -5.193], [-4.154, 5.92, -3.116], [-2.077, 7.283, -3.116], [-8.308, 5.92, -3.116], [-6.231, 7.283, -3.116], [0.0, 5.92, -3.116], [2.077, 7.283, -3.116], [-4.154, 4.557, -1.038], [-2.077, 8.88, -1.038], [-4.154, 10.478, -1.038], [-6.231, 8.88, -1.038], [0.0, 4.557, -1.038], [-2.077, 2.96, -1.038], [-4.154, 5.92, 1.038], [-2.077, 7.283, 1.038], [-8.308, 5.92, 1.038], [-6.231, 7.283, 1.038], [0.0, 5.92, 1.038], [2.077, 7.283, 1.038], [-4.154, 4.557, 3.116], [-2.077, 8.88, 3.116], [-4.154, 10.478, 3.116], [-6.231, 8.88, 3.116], [0.0, 4.557, 3.116], [-2.077, 2.96, 3.116], [-4.154, 5.92, 5.193], [-2.077, 7.283, 5.193], [-8.308, 5.92, 5.193], [-6.231, 7.283, 5.193], [0.0, 5.92, 5.193], [2.077, 7.283, 5.193], [-4.207, 4.431, 7.23], [-4.094, 10.48, 7.252], [0.016, 4.616, 7.252], [-6.209, 8.955, 7.201], [-2.031, 2.996, 7.253], [-2.119, 8.694, 7.468], [-4.152, 12.047, 9.121], [-0.152, 5.999, 9.276], [-4.279, 5.69, 9.317], [-6.15, 7.306, 9.216], [1.958, 7.459, 9.513], [-2.269, 7.157, 9.748], [0.557, 4.639, 11.166], [-5.529, 8.972, 11.146], [2.998, 5.761, 11.224], [-1.296, 10.083, 11.363], [-1.366, 2.687, 11.879], [-2.351, 7.667, 12.277], [-7.4, 6.375, 12.521], [-3.786, 9.939, 12.961], [0.223, 7.33, 13.083], [-5.125, 7.443, 13.23], [-0.599, 4.902, 13.312], [-3.315, 5.398, 13.51], [2.769, 6.204, 13.973], [0.447, 2.412, 14.0], [-1.083, 9.547, 14.056], [-3.345, 8.215, 14.237], [-2.382, 2.972, 14.523], [1.082, 4.914, 14.659], [-6.754, 5.881, 14.84], [-5.676, 9.566, 15.084], [-1.747, 6.948, 15.083], [-0.864, 1.751, 15.571], [-5.048, 4.901, 15.744], [-4.534, 7.132, 15.891], [0.908, 6.587, 15.915], [-3.112, 9.402, 15.981], [-0.392, 4.258, 15.993], [-3.008, 4.959, 16.591], [1.091, 1.966, 16.76], [-0.499, 8.838, 16.773], [3.577, 5.786, 16.671], [-0.969, 6.172, 17.058], [-5.045, 9.097, 17.103], [-1.713, 2.332, 17.454], [-5.869, 5.335, 17.587], [-2.552, 7.383, 17.911], [1.607, 4.408, 17.917], [-3.308, 3.588, 18.293], [-7.609, 6.446, 18.316], [0.343, 6.892, 18.648], [-3.803, 9.919, 18.678], [-1.152, 4.724, 18.679], [-5.241, 7.719, 18.712], [-1.167, 9.178, 19.501], [2.976, 6.254, 19.46], [-3.783, 5.411, 19.424], [0.392, 2.466, 19.472], [0.778, 4.992, 19.826], [-3.324, 8.025, 19.848], [-2.593, 2.918, 20.204], [-6.728, 5.94, 20.248], [-1.72, 6.762, 20.65], [-5.853, 9.746, 20.674], [-5.096, 4.717, 21.042], [-0.892, 1.781, 21.042], [-0.512, 4.274, 21.413], [-4.634, 7.275, 21.426], [0.997, 6.433, 21.415], [-3.12, 9.435, 21.455], [-3.173, 4.977, 22.14], [1.033, 2.034, 22.239], [-0.497, 8.694, 22.242], [3.67, 5.788, 22.191], [-0.931, 6.225, 22.565], [-5.041, 9.15, 22.602], [-1.748, 2.313, 22.928], [-5.85, 5.316, 22.983], [-2.594, 7.364, 23.443], [1.615, 4.445, 23.376], [-3.368, 3.596, 23.748], [-7.514, 6.493, 23.769], [0.357, 6.813, 24.202], [-3.743, 9.873, 24.202], [-1.247, 4.751, 24.125], [-5.292, 7.728, 24.233]]}, "structure_relaxed_in_r2scan": {"lattice_angstrom": [[4.154, 5.92, 0.0], [-8.308, 5.92, 0.0], [-0.46, 4.395, 40.45]], "species": ["Pd", "Pd", "Pd", "Pd", "B", "B", "Pd", "Pd", "Pd", "Pd", "B", "B", "Pd", "Pd", "Pd", "Pd", "Ga", "Pd", "Pd", "As", "Pd", "Ga", "Pd", "As", "Ga", "Pd", "As", "As", "As", "In", "As", "In", "In", "Ga", "Ga", "Ga", "As", "As", "As", "As", "In", "As", "In", "As", "In", "Ga", "As", "Ga", "As", "Ga", "As", "As", "In", "As", "In", "As", "In", "Ga", "As", "Ga", "As", "Ga", "As", "As", "In", "As", "In", "As", "In", "Ga", "As", "Ga", "As", "Ga", "As", "As", "As", "As", "In", "In", "In", "Ga", "Ga", "Ga", "As", "As", "As", "As", "In", "Pd", "In", "In", "Pd", "As", "Pd", "In", "Pd", "Pd", "In", "Pd", "Pd", "Pd", "B", "Pd", "B", "Pd", "Pd", "Pd", "B", "B", "Pd", "Pd", "Pd", "Pd", "Pd", "Pd", "Pd", "Pd", "B", "B", "Pd", "Pd", "Pd", "Pd", "B", "B", "Pd", "Pd", "Pd", "Pd", "Pd", "Pd", "Pd", "Pd", "B", "B", "Pd", "Pd", "Pd", "Pd", "B", "B", "Pd", "Pd", "Pd", "Pd", "Pd", "Pd", "Pd", "Pd", "B", "B", "Pd", "Pd", "Pd", "Pd", "B", "B", "Pd", "Pd", "Pd", "Pd"], "cartesian_positions_angstrom": [[-4.762, 7.794, -15.538], [0.807, 6.933, -15.483], [-0.663, 4.756, -15.533], [-3.309, 10.012, -15.499], [-7.102, 6.335, -15.2], [-2.991, 3.639, -15.062], [2.052, 4.365, -14.836], [-2.14, 7.501, -14.73], [-5.322, 5.372, -14.359], [-1.415, 2.429, -14.217], [-0.566, 6.311, -14.028], [-4.552, 9.229, -13.918], [-6.771, 7.754, -13.637], [-4.424, 11.727, -13.545], [-2.438, 5.033, -13.474], [0.017, 8.606, -13.348], [0.21, 4.006, -13.187], [-2.663, 9.659, -12.792], [-4.079, 7.284, -12.767], [2.121, 7.062, -12.218], [-5.622, 9.732, -12.109], [-4.494, 4.829, -11.928], [-0.125, 6.082, -11.894], [-1.982, 7.646, -11.6], [-3.638, 11.446, -11.22], [-0.091, 2.281, -11.315], [-5.972, 7.247, -11.2], [-0.038, 4.857, -9.52], [-4.094, 4.462, -9.435], [-1.933, 2.944, -9.483], [-4.098, 10.403, -9.089], [1.94, 3.164, -9.238], [-2.004, 8.802, -9.2], [-4.163, 5.865, -7.331], [0.031, 5.902, -7.278], [-4.153, 11.923, -7.18], [2.086, 7.328, -7.315], [-6.218, 7.307, -7.294], [-2.078, 7.191, -7.194], [-4.154, 4.557, -5.193], [-2.077, 8.88, -5.193], [-4.154, 10.478, -5.193], [-6.231, 8.88, -5.193], [0.0, 4.557, -5.193], [-2.077, 2.96, -5.193], [-4.154, 5.92, -3.116], [-2.077, 7.283, -3.116], [-8.308, 5.92, -3.116], [-6.231, 7.283, -3.116], [0.0, 5.92, -3.116], [2.077, 7.283, -3.116], [-4.154, 4.557, -1.038], [-2.077, 8.88, -1.038], [-4.154, 10.478, -1.038], [-6.231, 8.88, -1.038], [0.0, 4.557, -1.038], [-2.077, 2.96, -1.038], [-4.154, 5.92, 1.038], [-2.077, 7.283, 1.038], [-8.308, 5.92, 1.038], [-6.231, 7.283, 1.038], [0.0, 5.92, 1.038], [2.077, 7.283, 1.038], [-4.154, 4.557, 3.116], [-2.077, 8.88, 3.116], [-4.154, 10.478, 3.116], [-6.231, 8.88, 3.116], [0.0, 4.557, 3.116], [-2.077, 2.96, 3.116], [-4.154, 5.92, 5.193], [-2.077, 7.283, 5.193], [-8.308, 5.92, 5.193], [-6.231, 7.283, 5.193], [0.0, 5.92, 5.193], [2.077, 7.283, 5.193], [-4.211, 4.443, 7.206], [-4.089, 10.486, 7.254], [0.024, 4.626, 7.246], [-6.206, 8.964, 7.196], [-2.028, 3.008, 7.249], [-2.111, 8.692, 7.463], [-4.186, 12.085, 9.129], [-0.144, 6.03, 9.277], [-4.281, 5.683, 9.331], [-6.163, 7.313, 9.201], [1.942, 7.495, 9.509], [-2.271, 7.176, 9.712], [0.515, 4.567, 11.107], [-5.546, 8.927, 11.191], [2.929, 5.756, 11.233], [-1.275, 10.087, 11.381], [-1.378, 2.646, 11.922], [-2.374, 7.667, 12.244], [-7.394, 6.346, 12.495], [-3.792, 9.937, 12.954], [0.191, 7.339, 13.099], [-5.1, 7.457, 13.304], [-0.537, 4.884, 13.309], [-3.302, 5.373, 13.507], [2.774, 6.188, 13.992], [0.45, 2.39, 14.017], [-1.117, 9.527, 14.051], [-3.289, 8.226, 14.196], [-2.382, 2.962, 14.538], [1.088, 4.92, 14.688], [-6.711, 5.856, 14.853], [-5.686, 9.567, 15.095], [-1.768, 6.929, 15.093], [-0.891, 1.744, 15.594], [-5.038, 4.865, 15.751], [-4.564, 7.146, 15.969], [0.916, 6.591, 15.933], [-3.136, 9.387, 15.985], [-0.419, 4.286, 15.988], [-3.031, 4.955, 16.624], [1.063, 1.98, 16.757], [-0.502, 8.824, 16.753], [3.597, 5.785, 16.677], [-0.963, 6.173, 17.053], [-5.047, 9.108, 17.11], [-1.712, 2.355, 17.48], [-5.883, 5.325, 17.591], [-2.535, 7.383, 17.904], [1.606, 4.418, 17.888], [-3.349, 3.55, 18.322], [-7.595, 6.461, 18.325], [0.349, 6.906, 18.648], [-3.805, 9.913, 18.685], [-1.127, 4.734, 18.689], [-5.246, 7.717, 18.71], [-1.157, 9.188, 19.493], [2.986, 6.253, 19.454], [-3.764, 5.403, 19.438], [0.391, 2.462, 19.467], [0.779, 5.004, 19.808], [-3.34, 8.02, 19.833], [-2.573, 2.925, 20.23], [-6.71, 5.924, 20.262], [-1.725, 6.781, 20.645], [-5.86, 9.75, 20.637], [-5.072, 4.72, 21.057], [-0.886, 1.774, 21.048], [-0.498, 4.28, 21.412], [-4.623, 7.267, 21.422], [0.99, 6.445, 21.404], [-3.128, 9.436, 21.443], [-3.153, 4.978, 22.169], [1.047, 2.022, 22.229], [-0.484, 8.721, 22.224], [3.669, 5.79, 22.177], [-0.936, 6.186, 22.552], [-5.052, 9.132, 22.568], [-1.722, 2.307, 22.946], [-5.857, 5.315, 23.0], [-2.566, 7.371, 23.412], [1.623, 4.447, 23.35], [-3.36, 3.565, 23.756], [-7.526, 6.497, 23.766], [0.352, 6.826, 24.166], [-3.762, 9.87, 24.167], [-1.215, 4.738, 24.136], [-5.259, 7.702, 24.205]]}}], "notes_on_the_results": {"notes": ["at electron barriers under 0.17 eV the Fermi level is inside r²SCAN's own conduction band, whose electrons may hold the barrier up", "in its cell the two crystals have mixed, so the interface isn't abrupt: the barrier there is that of the mixed layer found, and not of the contact's own crystal and face, and the interface energy includes the heat of that reaction, as far as this thin cell and short search let it go", "the search could add or remove atoms at the chemical potentials given, as if from a reservoir, and the interface energy includes what that gained; had the two crystals been their only source, with pure elements left over or the alloy's proportions shifted, the same cells would give 0.69 J/m², or less if those elements reacted in turn", "the calculated gap is 0.2 to 0.4 eV narrower than the measured one"]}, "run_times": ["structure search with the learned potential PET-MAD (162 atoms): 935 s on 16 vCPUs (AMD EPYC).", "r²SCAN relaxation in our DFT code (162 atoms): 382 s on 16 vCPUs (AMD EPYC).", "r²SCAN single point in our DFT code (162 atoms): 800 s on 60 vCPUs (Intel Xeon)."]}